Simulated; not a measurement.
{"step": "Cu(dmap)2* → Cu(CH3N(CH3)CH2C(CH3)O)(dmap)* + H*", "covered_by": "H*, 30 in the cell, or 16.4 a nm²", "abbreviations": {"dmap": "1-dimethylamino-2-propoxide, C5H12NO"}, "face": "θ-CuAl₂(001)", "about": "Part of a network of reactions for the thermal atomic layer deposition of CuAl2 on itself. The slab was cut from the crystal at rev-vdW-DF2's lattice (a = 6.044, c = 4.870 Å), and is 7.1 Å thick, with its lowest 55% of atoms held and Al outermost. In rev-vdW-DF2 it had the lowest surface energy of 29 endings of 9 low-index faces that aren't polar, each in its smallest cell, at chemical potentials midway between those of the film's equilibria with its two neighbouring solids. In rev-vdW-DF2's tests of this slab with Cl, CO and an adatom, a finer k-mesh than the energies' moved an energy of adsorption by up to 0.07 eV (5.8%), a wider cell (where the site was the same) by 0.02 eV (1.8%), and more held layers by 0.10 eV (8.0%), where the percentages are of those energies' mean size. The film is taken to be this form of the crystal, though it may grow in another, or be amorphous.", "method": "Plane-wave PAW DFT in our DFT code. rev-vdW-DF2 made the structures and vibrations, from starts that learned potentials proposed, and r²SCAN+rVV10, optB88-vdW and RPBE are single points on those structures. optB88-vdW is close kin to rev-vdW-DF2, so their agreement shows little. RPBE has no dispersion, so it binds large fragments too weakly, to the slab and to each other. A star marks what is adsorbed. Energies are electronic, with no zero-point energy unless they say so. PET-MAD ran with D3 dispersion. The slab is Al80Cu30, with its lowest 60 atoms held, in a cell of 1.83 nm² by 25 Å, with a dipole correction. Its k-mesh is 2×2 shifted for structures and 3×3 for energies, which are extrapolated from a Gaussian smearing of 0.2 eV. Each energy had a search for lower electronic states. rev-vdW-DF2's also tested for a magnet, and the other methods have spin only where it found one. In a bond or a structure the slab's atoms are marked (s) and the layer's (l), and z is from the slab's highest atom under the layer alone. Atoms count as bonded within 1.22 times the sum of their covalent radii plus 0.1 Å, and hollows of different stacking aren't told apart. Wavenumbers are with the slab held still, so by the reduced mass the stretch of a bond to one of its atoms is too low, by up to about half where that atom is much the lighter. The layer is held still too, so the stretch of a heavy atom's bond to one of its light atoms can be several times too low. The layer's copies are spectators, and whatever the equation names is added to them. Every structure has that same count, which stay whole on the slab but are arranged anew, and its energy is taken against the layer alone, as its own search arranged it, which needn't be the lowest way. What is added can squeeze the spectators into the rest of a small cell, which can cost more than on a wide face at this coverage. Only a metal atom that is added, bare or in a complex, may bond to spectators, and not if one of its ligands is their like. Any other bond to one counts as another species, and so as another step. Whether such a layer would form, or last at a process's temperature, isn't tested here. Each reactant and product is at its lowest found, in a cell of its own with the whole layer. But Cu(dmap)2* was sought by landing the free molecule, so a lower form may lie behind a barrier. A path may pass through such a form, and the values still count from the given one.", "the_layer_alone_in_rev-vdW-DF2": {"copies_by_their_bonds": {"H to 1 Al": 14, "H to 2 Al": 14, "H to 1 Al and 1 Cu": 2}, "copies_under_a_slab_atom": 4, "it_rebuilds_the_face": "It moves atoms of the slab by up to about 1.4 Å."}, "search": "The learned potential PET-MAD began 18 scans and 40 guesses with the bonds half made, tried tops in 64 further arrangements of the spectators, and refined the lowest. A further search put DFT's top on the clean face among the spectators. Another search began from a low pose of Cu(dmap)2* that DFT had relaxed, and DFT also tried pulling that apart. DFT tried only the lowest few paths, and a lower one may exist. Moves between sites, of the spectators too, are taken to be faster than the step.", "known_errors": ["Against 15 barriers of small molecules on Ru, Rh, Ir and NiAl, derived from measurements (three are those of functionals that match molecular beams, one of them RPBE), the mean absolute error was 0.41 eV (46% of the mean size) in rev-vdW-DF2, 0.50 (55%) in r²SCAN+rVV10, 0.35 (39%) in optB88-vdW and 0.16 (18%) in RPBE. On average rev-vdW-DF2 put the 7 from the gas 0.56 eV (77%) too low, the 5 splittings on the surface 0.29 eV (31%) too low and the 3 recombinations 0.28 eV (22%) too high. In rev-vdW-DF2, 29 differences between them of over 0.2 eV (0.87 on average) were 58% off, and 86% had the right sign. So rev-vdW-DF2 missed our pass mark (0.2 eV and 25%, with differences under 50% off and 85% right in sign). RPBE met it. Trends between faces are barely tested. No measured case had a halogen, a precursor or a large ligand, or was on Mo or a silicide.", "In all 26 whole reactions that were checked against tabulated enthalpies (of metal halides, carbonyls and RuO₄), all four methods put the way from the gaseous precursor to the film too far uphill, by a mean 1.6 to 1.9 eV a molecule (47% to 57% of the mean size). Their spread doesn't show this error, and how it's shared among the steps is unknown.", "That check is of clean faces. Among spectators only two values were checked, water's binding among O on Ru and CO's barrier to burning among O on Rh (with 0.44 of a layer, against the measured 0.5), and the mean absolute error was 0.18 eV (20% of the mean size) in rev-vdW-DF2, 0.33 (37%) in r²SCAN+rVV10, 0.18 (21%) in optB88-vdW and 0.27 (30%) in RPBE. These are too few for a pass.", "A lower arrangement may exist. A fragment that is no step's reactant has seldom had such a start.", "Of 161 random states and tops on covered faces, a search twice as long from another seed found one lower by over 0.1 eV for 29 (18%), by 1.12 eV at most, and only a higher one for 25. It found one for 1 of the 2 that had none.", "In 14 random cases with no spin in the narrower cells, VASP's r²SCAN+rVV10 gave the saddles' heights over their two ends within 0.008 eV of this program's on average (1.0% of their mean size), and 0.04 eV at worst."], "outcome": "The top is a saddle that was converged on DFT's forces, with a negative curvature along its mode. DFT relaxations from its two sides gave the structures before and after it. Those could stop at 0.05 eV/Å, so either may be a shelf and no true minimum.", "top_above_the_reactants_eV": {"covered": {"rev-vdW-DF2": 2.23, "r²SCAN+rVV10": 2.21, "optB88-vdW": 2.22, "RPBE": 2.25, "range": "0.04 eV, 2% of their mean size (0.02 eV without RPBE)"}, "clean": {"rev-vdW-DF2": 1.51, "r²SCAN+rVV10": 1.81, "optB88-vdW": 1.43, "RPBE": 1.34}}, "top_above_the_free_molecule_eV": {"covered": {"rev-vdW-DF2": -1.64, "r²SCAN+rVV10": -2.31, "optB88-vdW": -1.76, "RPBE": 1.43, "range": "3.74 eV, 210% of their mean size (0.67 eV without RPBE)", "signs": "differ, but only by RPBE's"}, "clean": {"rev-vdW-DF2": -3.34, "r²SCAN+rVV10": -3.24, "optB88-vdW": -3.59, "RPBE": -1.3}}, "rise_of_the_top_from_the_clean_face_eV": {"rev-vdW-DF2": 1.7, "r²SCAN+rVV10": 0.94, "optB88-vdW": 1.83, "RPBE": 2.73, "range": "1.79 eV, 99% of their mean size (0.89 eV without RPBE)", "signs": "agree"}, "entrance": "PET-MAD pressed the molecule through the layer onto the slab and lifted it off in several ways, and DFT relaxed only the highest point of the lowest one or two, with the height of its centre held and springs that keep its bonds from stretching far, which can raise it. A point whose layer then moved by over 0.8 Å is passed over, so the easiest way in may be lower. It lay 3.7 Å from the slab, and at -0.75 eV against the free molecule in rev-vdW-DF2. So no clear barrier over the gas was seen, but the potential may hide one further in.", "rates": {"about": "By transition-state theory, at kT/h over the highest in free energy of the top and the two sides, with no tunnelling, diffusion or count of equivalent paths. Where two fragments meet, a constant is per site, and is to be multiplied by both coverages. The adsorbate's atoms vibrate harmonically on a rigid slab, with imaginary modes and those under 50 cm⁻¹ raised to that, which understates the entropy of what is loosely bound. They leave out the layer's own vibrations and the entropy of its arrangements. The products apart have no energy here, so no rise to them is counted.", "°C": [200, 300, 400], "forward": {"rev-vdW-DF2_zero_point_change_to_the_top_eV": -0.2, "rev-vdW-DF2_prefactor_over_the_top_at_300_°C_per_s": "3.2e+12", "log10_rate_constant_per_s": {"rev-vdW-DF2": [-9.1, -5.3, -2.6], "r²SCAN+rVV10": [-9.0, -5.2, -2.5], "optB88-vdW": [-9.1, -5.3, -2.6], "RPBE": [-9.4, -5.5, -2.8], "range": [0.4, 0.3, 0.3], "range_without_RPBE": [0.1, 0.1, 0.1]}}, "from_the_gas": {"about": "Of an ideal gas that is trapped at every collision, and then either leaves or takes this step, on 15 sites a nm². It assumes a free way to where the path begins, which may be a ready hole in the layer, so the real chance may be orders of magnitude lower.", "collisions_per_site_and_s_at_10_Pa": [4900.0, 4500.0, 4100.0], "log10_chance_per_collision_if_the_way_in_is_free": {"rev-vdW-DF2": [0.0, 0.0, 0.0], "r²SCAN+rVV10": [0.0, 0.0, 0.0], "optB88-vdW": [0.0, 0.0, 0.0], "RPBE": [-22.9, -20.2, -18.3], "range": [22.9, 20.2, 18.3], "range_without_RPBE": [0.0, 0.0, 0.0]}}}, "in_rev-vdW-DF2": {"apart": {"Cu(dmap)2*": "Cu to 4 Al and 1 Cu; O to 1 Al; N to 1 Al; O to 2 Al; Cu to a spectator's H", "H*": "H to 1 Al and 1 Cu"}, "along_the_path": {"before": {"eV_against_the_top_on_the_structures_mesh": -1.85, "parting_C25–H26_Å": 1.11, "bonded": "Cu to 4 Al and 1 Cu; O to 1 Al; N to 1 Al; O to 2 Al; Cu to a spectator's H"}, "top": {"eV_against_the_top_on_the_structures_mesh": 0.0, "parting_C25–H26_Å": 2.74, "bonded": "Cu to 4 Al and 1 Cu; O to 1 Al; N to 1 Al; H to 1 Al; O to 2 Al; Cu to a spectator's H"}, "after": {"eV_against_the_top_on_the_structures_mesh": 0.0, "parting_C25–H26_Å": 2.75, "bonded": "Cu to 4 Al and 1 Cu; O to 1 Al; N to 1 Al; H to 2 Al; O to 2 Al; Cu to a spectator's H"}}, "at_the_top": {"bonds_to_the_slab_Å": {"Cu1–Cu(s)": [2.44], "Cu1–Al(s)": [2.58, 2.63, 2.71, 2.8], "O8–Al(s)": [1.79], "N12–Al(s)": [2.13], "H26–Al(s)": [1.66], "O27–Al(s)": [1.92, 1.97]}, "own_bonds_Å": {"C2–C6": 1.52, "C6–O8": 1.43, "C6–C9": 1.55, "C9–N12": 1.5, "N12–C13": 1.49, "N12–C17": 1.49, "C21–C25": 1.48, "C25–O27": 1.39, "C25–C28": 1.48, "Cu1–N31": 2.07, "C28–N31": 1.52, "N31–C32": 1.48, "N31–C36": 1.48}, "bader_charge_e": "not given, as its basins were doubtful", "work_function_eV": {"the_layer_alone": 5.38, "with_it": 3.42}, "moment_of_the_cell_μB": 0.88, "wavenumbers_cm-1": "74 87 87 97 103 106 124 129 145 146 163 166 192 200 202 217 230 233 239 247 256 265 267 285 294 316 330 343 361 386 426 438 445 456 484 490 498 508 562 588 774 787 793 828 860 903 907 928 931 954 960 971 998 999 1032 1080 1083 1090 1095 1102 1140 1141 1173 1189 1205 1215 1236 1276 1290 1309 1321 1323 1354 1354 1366 1379 1394 1395 1405 1410 1416 1422 1426 1428 1431 1433 1434 1436 1444 1450 1452 1457 1466 1556 2868 2871 2875 2893 2894 2902 2922 2926 2935 2937 2942 3000 3001 3002 3006 3010 3014 3017 3017 3037 3048 3067 3069", "to_the_nearest_spectators_Å": ["Cu1–H(l) 1.77", "H39–H(l) 1.94", "H7–H(l) 2.07"], "structure_Å": "Cu1 0.00 0.00 0.42; C2 -1.90 -3.19 2.88; H3 -2.86 -3.31 2.35; H4 -1.97 -2.29 3.51; H5 -1.75 -4.07 3.53; C6 -0.76 -3.06 1.87; H7 -0.76 -3.97 1.25; O8 -1.03 -1.94 1.02; C9 0.62 -2.92 2.54; H10 1.12 -2.03 2.13; H11 0.52 -2.79 3.64; N12 1.57 -4.06 2.32; C13 2.86 -3.73 2.99; H14 2.70 -3.62 4.07; H15 3.26 -2.80 2.57; H16 3.58 -4.54 2.81; C17 1.03 -5.30 2.95; H18 0.88 -5.13 4.03; H19 0.07 -5.58 2.49; H20 1.73 -6.13 2.79; C21 3.36 1.41 2.49; H22 4.31 1.90 2.24; H23 3.07 1.71 3.50; H24 3.58 0.32 2.50; C25 2.28 1.76 1.54; H26 4.20 3.56 0.76; O27 2.52 1.62 0.17; C28 0.94 2.23 1.96; H29 1.03 2.79 2.91; H30 0.51 2.93 1.22; N31 -0.07 1.12 2.16; C32 0.33 0.30 3.31; H33 0.38 0.92 4.22; H34 1.31 -0.15 3.13; H35 -0.41 -0.49 3.46; C36 -1.40 1.71 2.48; H37 -1.36 2.24 3.45; H38 -2.14 0.90 2.54; H39 -1.70 2.43 1.71; Cu(s) -0.24 -0.22 -2.00; Al(s) -1.81 1.42 -1.18; Al(s) 1.23 1.62 -1.25; Al(s) -1.48 -1.97 -0.72; Al(s) 1.68 -1.41 -0.92; Al(s) 1.83 -4.31 0.22; Al(s) 3.54 3.83 -0.75; Al(s) 4.01 0.73 -0.76; H(l) 1.59 -0.75 0.65; H(l) -1.52 2.72 -0.20; H(l) -0.76 -3.72 -0.80"}}, "doubts": ["Some of these results are doubtful; see the notes after them."], "notes_on_the_results": {"doubts": ["Cu(dmap)2*, with the layer, moves an atom of the slab by about 1.55 Å, so it doesn't simply lie on the face as that was cut.", "Cu(dmap)2* is 0.75 eV higher in rev-vdW-DF2 in the lowest pose found with no bond past the usual limit.", "In rev-vdW-DF2 1 of 6 starts of Cu(dmap)2* didn't stay as they were. The lowest of those became Cu(dmap)* + dmap*, 0.32 eV above the given state, which may be short-lived.", "On PET-MAD 26 of 112 starts of Cu(dmap)2* broke up, so it may split where it reaches the slab, as most of those starts put it in a ready hole in the layer. Its state is only the lowest that stayed whole.", "Cu(dmap)2* on the clean face is 0.27 eV higher in rev-vdW-DF2 in the lowest pose found with no bond past the usual limit.", "H*, with the layer, moves an atom of the slab by about 1.59 Å, so it doesn't simply lie on the face as that was cut.", "On a rigid slab the saddle has no imaginary mode, so its lowest one is left out of the rates.", "The top, with the layer, moves an atom of the slab by about 1.67 Å, so it doesn't simply lie on the face as that was cut."]}, "run_times": ["a search for a fragment's layers with the learned potential PET-MAD (153 atoms): 3,264 s on 16 vCPUs (AMD EPYC).", "anneals by molecular dynamics, and relaxations with a learned potential, and not DFT (140 atoms): 100 s on one shared H100.", "relaxations with a learned potential, and not DFT (140 atoms): 2 s on one shared H100.", "rev-vdW-DF2 relaxation of a slab in our DFT code, 5 runs (140 atoms): 81 to 248 s each on 16 vCPUs (AMD EPYC, Intel Xeon).", "rev-vdW-DF2 single point on a slab in our DFT code, with a search for lower electronic states, 3 runs (140 atoms): 32 to 263 s each on 16 vCPUs (AMD EPYC, Intel Xeon).", "a search for a fragment's poses with the learned potential PET-MAD (149 atoms): 1,717 s on 16 vCPUs (AMD EPYC).", "a search for a step's saddles with the learned potential PET-MAD, 4 runs (149 to 179 atoms): 2,654 to 4,832 s each on 16 vCPUs (AMD EPYC, Intel Xeon).", "a search for a fragment's poses among spectators with the learned potential PET-MAD (179 atoms): 3,561 s on 16 vCPUs (AMD EPYC).", "rev-vdW-DF2 search for a saddle and its ends in our DFT code, with the learned potential PET-MAD choosing the steps, 4 runs (179 atoms): 1,150 to 4,557 s each on 16 vCPUs (AMD EPYC, Intel Xeon).", "r²SCAN+rVV10 single point on a slab in our DFT code, with a search for lower electronic states (140 atoms): 163 s on 16 vCPUs (AMD EPYC).", "optB88-vdW single point on a slab in our DFT code, with a search for lower electronic states (140 atoms): 181 s on 16 vCPUs (Intel Xeon).", "RPBE single point on a slab in our DFT code, with a search for lower electronic states (140 atoms): 58 s on 16 vCPUs (AMD EPYC).", "rev-vdW-DF2 single point on a slab in our DFT code, with a search for lower electronic states (179 atoms): 241 s on 32 vCPUs (Intel Xeon).", "r²SCAN+rVV10 single point on a slab in our DFT code, with a search for lower electronic states (179 atoms): 216 s on 32 vCPUs (Intel Xeon).", "optB88-vdW single point on a slab in our DFT code, with a search for lower electronic states (179 atoms): 196 s on 32 vCPUs (AMD EPYC).", "RPBE single point on a slab in our DFT code, with a search for lower electronic states (179 atoms): 230 s on 32 vCPUs (Intel Xeon).", "rev-vdW-DF2 force constants of an adsorbate by finite differences in our DFT code, 7 runs (179 atoms): 1,310 to 5,180 s each on 16 vCPUs (AMD EPYC, Intel Xeon)."]}